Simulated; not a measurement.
{"formula": "Ag2Cr3TaS8", "space_group": "P2/m", "property": "refractive index and optical absorption", "method": {"name": "r²SCAN by independent particles, moved to HSE06's gap, without excitons, local fields, phonons or spin–orbit coupling", "program": "dft", "known_error": "We have no test on magnets, and in our tests on 54 other crystals with direct gaps over 1.2 eV, it missed the refractive index measured below the gap by 3% on average."}, "notes": ["In a magnet one shift for all transitions is crude, and those within an ion's own shell, which colour many such crystals, are missing.", "HSE06 can open a false gap in a magnetic chalcogenide, pnictide or intermetallic compound of V, Cr, Fe, Co or Ni that is really a metal, or make a real gap far too wide: in one of our tests three times the measured one.", "The onsets share the error of HSE06's gap. In our tests on 44 magnetic insulators of 3d metals, HSE06 missed the measured gap, mostly an edge of absorption, by 0.7 eV on average, and was usually too wide.", "The remaining notes are on the crystal's structure and ground state.", "r²SCAN can choose the wrong magnetic order, or give one to a crystal that really has none."], "caution": "The crystal's structure or ground state is in some doubt; see the notes after the results.", "values": {"refractive_index_at_long_wavelengths": 3.21, "electronic_permittivity": 10.3, "refractive_index_at_589_nm": 3.9, "refractive_index_at_589_nm_by_polarisation": {"along c": 3.49, "along b": 3.9, "along a": 4.29}, "birefringence_at_long_wavelengths": 0.308, "birefringence_at_589_nm": 0.794, "abbe_number": null, "onset_of_direct_absorption_at_1_per_μm_eV": 1.44, "onset_above_band_gap_eV": 0.06, "onset_of_direct_absorption_at_10_per_μm_eV": 1.9, "direct_absorption_at_589_nm_per_μm": 27, "efficiency_of_an_ideal_solar_cell_0.5_μm_thick_by_direct_absorption_percent": 31.4}, "structure": {"cell": {"a": 6.023, "b": 6.927, "c": 6.454, "beta": 90.78}, "sites": [["Ag", "2i", 0, 0.2242, 0], ["Cr", "1g", 0.5, 0, 0.5], ["Cr", "2k", 0, 0.2535, 0.5], ["Ta", "1h", 0.5, 0.5, 0.5], ["S", "2m", 0.1702, 0, 0.7003], ["S", "2n", 0.1708, 0.5, 0.7207], ["S", "4o", 0.3295, 0.2473, 0.2868]], "relaxed_in": "r²SCAN", "starting_structure": "a calculated one from the Materials Project"}, "ground_state": {"method": "r²SCAN", "program": "dft", "energy_above_hull_meV_per_atom": 17, "magnetic_order": "antiferromagnetic"}, "notes_on_the_results": {"notes": ["Every transition is moved up by 0.45 eV, which makes the least direct gap 1.38 eV, as in HSE06. That is also its band gap.", "The transition across r²SCAN's least direct gap is weak: its Kane energy 2|p|²/m is 0.52 eV, as a mean over polarisations. The first transition at that point whose mean Kane energy is 1 eV or more lies 0.57 eV higher.", "Some polarisation reaches 1 per μm at 1.39 eV, and at 1.56 eV all of them do, a spread of 0.17 eV. The first polarisation lies at 25° from a and the last at 34° from c, 80° apart.", "Up to 8 eV, the mean ε₂, smoothed by 0.1 eV, has a peak of 11 at 3.0 eV.", "Light of 589 nm lies above the direct gap, so the index there is the real part of a complex one, which we haven't tested and which can change fast with the wavelength. The mean index doesn't rise from 656 nm to 486, where it is 4.11 and 3.52, so it has no Abbe number.", "Sunlight (AM1.5G) offers 33.7 mA/cm² above the band gap of 1.38 eV, of which a film 500 nm thick on a mirror, with no reflection at its front, absorbs 31.6. With only the radiative loss of a perfect absorber with that gap, a film's efficiency would be 31.4%.", "The remaining notes are on the crystal's structure and ground state.", "The crystal lies 17 meV per atom above another structure of this formula, one from the Materials Project in space group Pmna.", "Without a U, the gap in r²SCAN of a compound with moments on an open d shell can be several times too narrow."]}, "run_times": {"this_property": ["HSE06 single point with band energies (28 atoms, 16 k-points, bands at 1 k-point, spin-polarised): 2.0 min on 32 vCPUs (Intel Xeon).", "PBEsol+U single point (28 atoms, 9 k-points, spin-polarised): 21 s on 4 vCPUs (Intel Xeon).", "HSE06 single point (28 atoms, 16 k-points, spin-polarised): 82 s on 32 vCPUs (Intel Xeon).", "r²SCAN single point with independent-particle optics (28 atoms, 72 k-points, 36-point k-mesh for the optics, 286 bands, k·p interpolation between the k-points, spin-polarised): 2.9 min on 16 vCPUs (Intel Xeon).", "r²SCAN single point with independent-particle optics (28 atoms, 72 k-points, 1 k-point for the optics, 79 empty bands, spin-polarised): 55 s on 16 vCPUs (AMD EPYC).", "Together these used 2.9 vCPU-hours."]}}